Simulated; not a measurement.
{"guest": "Nb", "face": "Ru(10-10)", "about": "Nb in place of Ru, from the face inwards. That bears on whether it gathers at the face of a growing film of Ru, or is buried in it.", "method": "Plane-wave PAW DFT in VASP 6.6.1, with its usual datasets at 450 eV. rev-vdW-DF2 made the structures, from the proposals of the learned potential PET-MAD. RPBE, BEEF-vdW and r²SCAN+rVV10 are single points on those, with all lengths scaled to each one's own lattice. The face is an ideal one, in a small cell with no other defect, and energies are electronic unless they say otherwise. The slab is Ru60, 10.0 Å thick with its lowest 18 atoms held, in a cell of 0.69 nm² by 23.7 Å. Its k-mesh is 3×3 for structures and 4×4 shifted for energies, which are extrapolated from a Gaussian smearing of 0.2 eV, and have a dipole correction. The slab's runs have no spin, and each state was tested for a magnet from one start in rev-vdW-DF2. Against rev-vdW-DF2's, lengths are +0.9% in RPBE, +0.8% in BEEF-vdW, -0.3% in r²SCAN+rVV10. The guest is counted from solid Nb, and the atom that it replaces from solid Ru.", "search": "One Ru atom was replaced in each of 4 of its planes. At each site, PET-MAD relaxed 32 starts up to 1.5 Å off the site, and DFT the lowest one or two that stayed within 2.4 Å of it and left the other atoms on theirs. Any structure in which whole planes of the film had slid was set aside, even if lower, since these values are for the unfaulted film. The guest may be lower between the atoms, on top of the face, or where a neighbour has filled the site, none of which is sought here, and nor is any barrier.", "known_errors": ["Our check against measurements, mostly quoted ones, had only lone atoms in pure metals, with no halogen and only two on a lattice site. It added the interstitials' zero-point energies. For the deepest H's energy against the enthalpy of solution in the bulk, in 14 cases (H), rev-vdW-DF2 was off by a mean 0.11 eV (24% of their mean size), and by 21% in the changes between them, which met our mark. The first figure is 42% in RPBE, 52% in BEEF-vdW and 23% in r²SCAN+rVV10. For the face's state against the deepest, beside the enthalpy of segregation, in 15 cases (C, S, Si and H), rev-vdW-DF2 was off by a mean 0.29 eV (23% of their mean size), and by 56% in the changes between them, which missed our mark. The first figure is 25% in RPBE, 25% in BEEF-vdW and 30% in r²SCAN+rVV10. Those on a lattice site were off by 0.70 eV (50%) and 0.75 eV (79%), against measurements that we had marked beforehand as weak.", "In random samples, the differences between a case's states and tops moved by a mean 0.01 eV (1% of their mean size) and at most 0.10 eV, in 174 cases, with two more k-points each way in rev-vdW-DF2. Lone atoms' formation energies then moved by a mean 0.01 eV (1% of their mean size) and at most 0.14 eV, in 171 cases. The Bader charges' grid wasn't tested.", "Our DFT code, a second code with its own datasets, differed on the energies between states and tops by a mean 0.02 eV (1% of their mean size) and at most 0.14 eV, in 122 cases, and in r²SCAN+rVV10 by a mean 0.02 eV (1% of their mean size) and at most 0.15 eV, in 122 cases. It didn't repeat the formation energies.", "On lattice sites, a larger slab moved those differences in rev-vdW-DF2 by a mean 0.11 eV (13% of their mean size) and at most 0.53 eV, in 18 cases, and the formation energies by a mean 0.09 eV (5% of their mean size) and at most 0.59 eV, in 20 cases.", "Between the atoms, a larger slab moved those differences in rev-vdW-DF2 by a mean 0.08 eV (4% of their mean size) and at most 0.37 eV, in 9 cases, and the formation energies by a mean 0.05 eV (4% of their mean size) and at most 0.20 eV, in 9 cases.", "With three times the starts, on the same potential, 1 of 119 states and 1 of 15 tops were new or over 0.05 eV lower."], "sites": [{"site_under_the_outermost_atoms_Å": 0.0, "the_guest_lies": "in the site", "formation_energy_eV": {"rev-vdW-DF2": -1.1, "RPBE": -0.99, "BEEF-vdW": -0.97, "r²SCAN+rVV10": -1.22, "range": "0.25 eV, 23% of their mean size", "signs": "agree"}, "energy_over_that_at_4.6_Å_eV": {"rev-vdW-DF2": -0.5, "RPBE": -0.4, "BEEF-vdW": -0.34, "r²SCAN+rVV10": -0.58, "range": "0.24 eV, 53% of their mean size", "signs": "agree"}, "in_rev-vdW-DF2": {"move_off_the_site_Å": 0.14, "height_over_the_clean_face's_outermost_atoms_Å": 0.14, "nearest_neighbours_Å": {"Ru": [2.65, 2.65, 2.66, 2.66, 2.73, 2.73, 2.78, 2.78]}, "bader_charge_e": 1.01, "largest_move_of_a_film_atom_Å": 0.08, "it_and_its_neighbours_Å": "Nb 0.00 0.00 0.14; Ru -1.35 -2.13 -0.69; Ru 1.35 -2.13 -0.69; Ru -1.35 2.13 -0.69; Ru 1.35 2.13 -0.69; Ru 1.33 0.00 -2.24; Ru -1.33 0.00 -2.24; Ru 2.78 0.00 0.02; Ru -2.78 0.00 0.02"}}, {"site_under_the_outermost_atoms_Å": 0.7, "the_guest_lies": "in the site", "formation_energy_eV": {"rev-vdW-DF2": -1.06, "RPBE": -1.0, "BEEF-vdW": -1.01, "r²SCAN+rVV10": -1.16, "range": "0.16 eV, 15% of their mean size", "signs": "agree"}, "energy_over_that_at_4.6_Å_eV": {"rev-vdW-DF2": -0.46, "RPBE": -0.41, "BEEF-vdW": -0.38, "r²SCAN+rVV10": -0.51, "range": "0.13 eV, 30% of their mean size", "signs": "agree"}, "in_rev-vdW-DF2": {"move_off_the_site_Å": 0.06, "height_over_the_clean_face's_outermost_atoms_Å": -0.62, "nearest_neighbours_Å": {"Ru": [2.67, 2.67, 2.68, 2.68, 2.68, 2.69, 2.72, 2.72, 2.76, 2.76]}, "bader_charge_e": 1.11, "largest_move_of_a_film_atom_Å": 0.09, "it_and_its_neighbours_Å": "Nb 0.00 0.00 -0.62; Ru 0.00 2.13 -2.23; Ru 0.00 -2.13 -2.23; Ru -1.39 2.20 0.04; Ru -1.39 -2.20 0.04; Ru 1.39 2.20 0.04; Ru 1.39 -2.20 0.04; Ru -2.71 0.00 -0.67; Ru 2.72 0.00 -0.67; Ru 1.37 0.00 -3.01; Ru -1.37 0.00 -3.01"}}, {"site_under_the_outermost_atoms_Å": 3.0, "the_guest_lies": "in the site", "formation_energy_eV": {"rev-vdW-DF2": -0.84, "RPBE": -0.84, "BEEF-vdW": -0.87, "r²SCAN+rVV10": -0.92, "range": "0.08 eV, 9% of their mean size", "signs": "agree"}, "energy_over_that_at_4.6_Å_eV": {"rev-vdW-DF2": -0.24, "RPBE": -0.24, "BEEF-vdW": -0.25, "r²SCAN+rVV10": -0.28, "range": "0.04 eV, 16% of their mean size", "signs": "agree"}, "in_rev-vdW-DF2": {"move_off_the_site_Å": 0.02, "height_over_the_clean_face's_outermost_atoms_Å": -2.98, "nearest_neighbours_Å": {"Ru": [2.67, 2.67, 2.67, 2.67, 2.7, 2.7, 2.71, 2.71, 2.73, 2.73, 2.76, 2.76]}, "bader_charge_e": 1.21, "largest_move_of_a_film_atom_Å": 0.05, "it_and_its_neighbours_Å": "Nb 0.00 0.00 -2.98; Ru 1.36 -2.16 -2.21; Ru 1.36 2.16 -2.21; Ru -1.36 -2.16 -2.21; Ru -1.36 2.16 -2.21; Ru 0.00 2.16 -4.60; Ru 0.00 -2.16 -4.60; Ru 1.35 0.00 -0.63; Ru -1.35 0.00 -0.63; Ru -2.73 0.00 -3.00; Ru 2.73 0.00 -3.00; Ru -1.37 0.00 -5.37; Ru 1.37 0.00 -5.37"}}, {"site_under_the_outermost_atoms_Å": 4.6, "the_guest_lies": "in the site", "formation_energy_eV": {"rev-vdW-DF2": -0.59, "RPBE": -0.59, "BEEF-vdW": -0.62, "r²SCAN+rVV10": -0.64, "range": "0.05 eV, 8% of their mean size", "signs": "agree"}, "in_rev-vdW-DF2": {"move_off_the_site_Å": 0.02, "height_over_the_clean_face's_outermost_atoms_Å": -4.57, "nearest_neighbours_Å": {"Ru": [2.68, 2.68, 2.68, 2.68, 2.69, 2.69, 2.73, 2.73, 2.75, 2.75, 2.75, 2.75]}, "bader_charge_e": 1.19, "largest_move_of_a_film_atom_Å": 0.05, "it_and_its_neighbours_Å": "Nb 0.00 0.00 -4.57; Ru 1.37 -2.16 -5.37; Ru -1.37 2.16 -5.37; Ru -1.37 -2.16 -5.37; Ru 1.37 2.16 -5.37; Ru 0.00 -2.16 -2.96; Ru 0.00 2.16 -2.96; Ru 2.73 0.00 -4.57; Ru -2.73 0.00 -4.57; Ru -1.35 0.00 -6.97; Ru 1.35 0.00 -6.97; Ru 1.36 0.00 -2.18; Ru -1.36 0.00 -2.18"}}], "run_times": ["rev-vdW-DF2 single points on a crystal at several volumes in VASP, 2 runs (1 to 2 atoms): 370 to 382 s each on 16 vCPUs (AMD EPYC).", "RPBE single points on a crystal at several volumes in VASP, 2 runs (1 to 2 atoms): 25 to 45 s each on 16 vCPUs (AMD EPYC, Intel Xeon).", "BEEF-vdW single points on a crystal at several volumes in VASP, 2 runs (1 to 2 atoms): 380 to 384 s each on 16 vCPUs (AMD EPYC).", "r²SCAN+rVV10 single points on a crystal at several volumes in VASP, 2 runs (1 to 2 atoms): 96 to 132 s each on 16 vCPUs (AMD EPYC).", "a search with the learned potential PET-MAD, 5 runs (60 atoms): 45 to 55 s each on 16 vCPUs (AMD EPYC, Intel Xeon).", "rev-vdW-DF2 relaxation of a slab in VASP, with the learned potential PET-MAD choosing the steps, 6 runs (60 atoms): 1,422 to 2,023 s each on 16 vCPUs (AMD EPYC, Intel Xeon).", "rev-vdW-DF2 single point on a slab in VASP, with Bader's charges by critic2, 5 runs (60 atoms): 773 to 1,452 s each on 16 vCPUs (AMD EPYC).", "RPBE, BEEF-vdW and r²SCAN+rVV10 single points on a slab in VASP, 5 runs (60 atoms): 2,669 to 6,709 s each on 16 vCPUs (AMD EPYC, Intel Xeon).", "rev-vdW-DF2 test for spin in VASP, 5 runs (60 atoms): 1,815 to 4,169 s each on 16 vCPUs (AMD EPYC)."]}